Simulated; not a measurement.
{"formula": "Sc4Sb2TeSe", "space_group": "P2/m", "property": "plasma frequency and Fermi velocity", "method": {"name": "r²SCAN", "program": "The DFT code and BoltzTraP2 26.3.1", "known_error": "In our tests on 28 metals, its plasma frequencies missed the measured ones by 13% in the median and were mostly too high, most of all in the magnets Fe and FeSn, at 1.7 and 2.6 times the measured."}, "notes": ["BoltzTraP2 interpolated the bands from 2194 irreducible k-points. The sums over the Fermi surface are at 300 K, without spin–orbit coupling. The plasma frequency is Drude's, unscreened. All electrons are taken to have one mean free path λ, which isn't calculated. Correlations that make electrons heavier are left out."], "structure": {"cell": {"a": 7.089, "b": 4.086, "c": 7.095, "beta": 109.41}, "sites": [["Sc", "2m", 0.2469, 0, 0.7384], ["Sc", "2n", 0.2537, 0.5, 0.2608], ["Sb", "1a", 0, 0, 0], ["Sb", "1f", 0, 0.5, 0.5], ["Te", "1e", 0.5, 0.5, 0], ["Se", "1g", 0.5, 0, 0.5]], "relaxed_in": "r²SCAN", "starting_structure": "a calculated one from the Alexandria database"}, "values": {"plasma_frequency_eV": 3.91, "rms_fermi_velocity_1e5_m_per_s": 5.34, "resistivity_times_mean_free_path_1e-16_ohm_m2": 18.1, "lowest_plasma_frequency_eV": 3.8, "highest_plasma_frequency_eV": 4.05, "resistivity_times_mean_free_path_along_best_axis_1e-16_ohm_m2": 17.3, "resistivity_times_mean_free_path_along_worst_axis_1e-16_ohm_m2": 18.6}, "ground_state": {"method": "r²SCAN", "program": "dft", "energy_above_hull_meV_per_atom": 52, "magnetic_order": "none"}, "notes_on_the_results": {"notes": ["The plasma frequency is 4.05 eV at 3° from a, 3.86 along b and 3.80 at 3° from the normal to the ab plane, with a root mean square of 3.91. On their own k-mesh, these sums have 0.50 states per eV and atom at the Fermi level.", "The resistivity times λ is 17.3 × 10⁻¹⁶ Ω m² at 2° from a, 18.5 along b and 18.6 at 2° from the normal to the ab plane, with a harmonic mean of 18.1."]}, "run_times": {"this_property": ["r²SCAN single point with band energies, 7 runs (8 atoms, 240 k-points): from 9 s (bands at 113 k-points) to 47 s (bands at 2,194 k-points) on 16 vCPUs (AMD EPYC), summing to 2.2 min.", "BoltzTraP2, band interpolation and Boltzmann transport, 4 runs (8 atoms, 6 bands): from 3 s (113 irreducible k-points) to 23 s (2,194 irreducible k-points) on 4 vCPUs (AMD EPYC), summing to 35 s.", "Together these used 38 vCPU-minutes."]}}